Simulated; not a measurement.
{"series": "Adsorption of the hydrides of C, N, O and F on a free sheet of graphene, beyond DFT", "what_changes": "the element", "about": "These values are gathered from the members' own records, and the series may have further members that aren't given here. A pair of members is compared in the methods that have both. The methods disagree on it if two put it in opposite orders, each by more than any stated margin, and it's otherwise too close to tell if one is within that margin. Signs are counted likewise. A percentage is null where the mean size is within the margin. Agreement between methods doesn't show that they're right.", "quantities": [{"quantity": "adsorption energy, in eV", "methods_and_checks": ["Plane-wave PAW DFT, with one adsorbate in a periodic slab's cell. A learned potential proposed the poses, r²SCAN+rVV10 relaxed the best, and the other functionals took its lowest structure, which they relaxed again on metals and left as it was elsewhere, so another form may be lower in them. Each value is for the lowest structure found in which the adsorbate stays whole, counted from the clean slab and the free adsorbate, and is negative for binding. A member that reacted in every start, or in effect in its lowest structure, is missing. Reactions weren't searched for and no barrier was calculated, so a member with no remark on a lower product may be only metastable too. Members can also differ in their cell, as each one's coverage shows, and unlike surfaces in their slab's thickness and in how fully they're ended. The methods beyond DFT are single points on r²SCAN+rVV10's structures. The RPA takes the whole slab and PBEsol's orbitals, and rSE adds renormalised single excitations. A CCSD(T)-corrected value is RPA+rSE's on the slab, or failing that r²SCAN+rVV10's, plus CCSD(T)'s difference from it on a capped cluster."], "members": [{"member": "NH3", "note": "0.8 per nm²; no bond to the surface; in RPA its class passed our check against measurements", "RPA": -0.11, "r²SCAN+rVV10": -0.14, "rev-vdW-DF2": -0.13, "RPBE-D3": -0.14}, {"member": "H2O", "note": "0.8 per nm²; no bond to the surface; in RPA its class passed our check against measurements", "RPA": -0.09, "r²SCAN+rVV10": -0.13, "rev-vdW-DF2": -0.11, "RPBE-D3": -0.13}, {"member": "HF", "note": "0.8 per nm²; no bond to the surface; in r²SCAN+rVV10 its class is unchecked against measurements; in RPA its class is unchecked against measurements", "RPA": -0.07, "r²SCAN+rVV10": -0.15, "rev-vdW-DF2": -0.13, "RPBE-D3": -0.16}], "agreement": {"margin": 0.05, "all methods": {"on_each_member's_sign": {"agree": 3, "disagree": 0}, "on_each_pair's_order": {"agree": 0, "disagree": 0, "too_close_to_tell": 3}}, "r²SCAN+rVV10 against RPA": {"on_each_member's_sign": {"agree": 3, "disagree": 0}, "on_each_pair's_order": {"agree": 0, "disagree": 0, "too_close_to_tell": 3}, "mean_difference": -0.05, "mean_absolute_difference_as_percent_of_the_mean_size": 55.6, "mean_absolute_difference_in_changes_between_members_as_percent_of_their_mean_size": null}, "rev-vdW-DF2 against RPA": {"on_each_member's_sign": {"agree": 3, "disagree": 0}, "on_each_pair's_order": {"agree": 0, "disagree": 0, "too_close_to_tell": 3}, "mean_difference": -0.0333, "mean_absolute_difference_as_percent_of_the_mean_size": 37.0, "mean_absolute_difference_in_changes_between_members_as_percent_of_their_mean_size": null}, "RPBE-D3 against RPA": {"on_each_member's_sign": {"agree": 3, "disagree": 0}, "on_each_pair's_order": {"agree": 0, "disagree": 0, "too_close_to_tell": 3}, "mean_difference": -0.0533, "mean_absolute_difference_as_percent_of_the_mean_size": 59.3, "mean_absolute_difference_in_changes_between_members_as_percent_of_their_mean_size": null}}}]}